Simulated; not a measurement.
{"formula": "Au3In3Sb", "space_group": "R-3", "property": "Mössbauer parameters", "of": {"nucleus": "121Sb"}, "method": {"name": "r²SCAN", "program": "dft", "known_error": "In our tests its isomer shifts missed 16 measured ones by 0.5 mm/s on average, and its quadrupole couplings missed 83 measured ones of various elements, three of them Sb's, by 10% in the median."}, "notes": ["The parameters are for atoms at rest. Velocities are for the γ ray of 37.13 keV. The coupling is eQVzz, for the ground level's tabulated quadrupole moment Q of −543 mb (Stone, IAEA, INDC(NDS)-0833, 2021).", "The isomer shift is against InSb, from the density at the nucleus by a straight line that is fitted to the measured shifts of 16 sites. In our tests that line put InSb itself at +0.47 mm/s, and not at zero. How well it ranks similar crystals hasn't been tested.", "Spin–orbit coupling is left out, which can move the gradients at and beside Au, In and Sb. In our tests it moved some heavy elements' by next to nothing, and Bi's in Bi₂Se₃ by over half."], "values": {"sites": {"Sb": {"isomer_shift_mm_per_s": -3.26, "quadrupole_coupling_mm_per_s": 5.89, "Vzz_1e21_V_per_m2": -13.4, "asymmetry": 0, "Vzz_axis": "along c"}}}, "structure": {"cell": {"a": 8.364, "c": 17.059}, "sites": [["Au", "18f", 0.0128, 0.3662, 0.4279], ["In", "18f", 0.0124, 0.2896, 0.5989], ["Sb", "6c", 0, 0, 0.1667]], "relaxed_in": "r²SCAN", "starting_structure": "a calculated one from the Alexandria database"}, "ground_state": {"method": "r²SCAN", "program": "dft", "energy_above_hull_meV_per_atom": 131, "magnetic_order": "none"}, "notes_on_the_results": {"notes": ["By Löwdin's projections, Sb's valence shell holds 1.80 s and 3.30 p electrons, of which the p orbital along the axis of Vzz holds 1.17 electrons, and the two across it 1.06 each on average. These counts move charge from anions to cations, so they compare only between sites with like neighbours, and to about 0.03 electron. In our tests an imbalance of under 0.2 electron followed the gradient poorly. In a few test crystals an s electron was worth about −19 mm/s of shift, and a p electron +1."]}, "run_times": {"this_property": ["r²SCAN single point with electric field gradients, 2 runs (14 atoms): 18 s (640 k-points) and 29 s (324 k-points) on 16 vCPUs.", "r²SCAN single point (14 atoms, 324 k-points): 24 s on 16 vCPUs (Intel Xeon).", "Together these used 19 vCPU-minutes."]}}